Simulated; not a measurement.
{"formula": "Li5BSe4", "space_group": "Pmmn", "property": "refractive index and optical absorption", "method": {"name": "r²SCAN by independent particles, moved to HSE06's gap, without excitons, local fields, phonons or spin–orbit coupling", "program": "dft", "known_error": "In our tests on 54 crystals with direct gaps over 1.2 eV, it missed the refractive index measured below the gap by 3% on average, while Abbe numbers were about a quarter too high, and absorption near the edge was often only half the measured."}, "notes": ["The onsets share the error of HSE06's gap. In our tests on 150 semiconductors to which it gave 1 to 4 eV, HSE06 missed the measured gap by 0.3 eV on average, and was up to about 1 eV too narrow in ionic ones.", "Coordinates of k are in the reciprocal axes of the conventional cell.", "The remaining notes are on the crystal's structure and ground state.", "The gap in r²SCAN is typically 20 to 30% too narrow, by our tests."], "caution": "Some of these results are doubtful; see the notes after them.", "structure": {"origin_choice": 2, "cell": {"a": 7.83, "b": 8.119, "c": 5.981}, "sites": [["Li", "2a", 0.25, 0.25, 0.1718], ["Li", "8g", 0.0124, 0.5439, 0.2565], ["B", "2b", 0.25, 0.75, 0.7702], ["Se", "4e", 0.25, -0.0359, 0.9684], ["Se", "4f", -0.0243, 0.25, 0.4198]], "relaxed_in": "r²SCAN", "starting_structure": "a guess, made by putting other elements into a known structure and scaling its cell"}, "values": {"refractive_index_at_long_wavelengths": 2.12, "electronic_permittivity": 4.5, "refractive_index_at_589_nm": 2.21, "refractive_index_at_589_nm_by_polarisation": {"along a": 2.18, "along b": 2.26, "along c": 2.17}, "birefringence_at_long_wavelengths": 0.068, "birefringence_at_589_nm": 0.084, "abbe_number": 19, "onset_of_direct_absorption_at_1_per_μm_eV": 4.01, "onset_above_band_gap_eV": 0.41, "onset_of_direct_absorption_at_10_per_μm_eV": 4.34, "direct_absorption_at_589_nm_per_μm": 0, "efficiency_of_an_ideal_solar_cell_0.5_μm_thick_by_direct_absorption_percent": 0.0}, "ground_state": {"method": "r²SCAN", "program": "dft", "energy_above_hull_meV_per_atom": 58, "magnetic_order": "none"}, "notes_on_the_results": {"notes": ["Every transition is moved up by 0.50 eV, which makes the least direct gap 3.65 eV, as in HSE06. The band gap in HSE06 is 3.60 eV, and without phonons nothing is absorbed between the two.", "The transition across r²SCAN's least direct gap, at a point near k = (0, 0, 0.15), is forbidden or nearly so: its Kane energy 2|p|²/m is under 0.01 eV. The first transition at that point whose mean Kane energy is 1 eV or more lies 0.65 eV higher.", "Direct absorption that is under 1 per μm, but can still matter in a thick piece, begins at the least direct gap of 3.65 eV.", "Some polarisation reaches 1 per μm at 3.98 eV, and at 4.26 eV all of them do, a spread of 0.29 eV. By axis, it is first reached at 4.10 eV along a, 3.98 eV along b and 4.26 eV along c.", "Up to 11 eV, the mean ε₂, smoothed by 0.1 eV, has a peak of 10 at 7.3 eV.", "Spin–orbit coupling, which is left out, narrows the band gap by 0.08 eV, and may move the onsets by as much."]}, "run_times": {"this_property": ["HSE06 single point with band energies (20 atoms, 16 k-points, bands at 2 k-points): 22 s on 16 vCPUs (Intel Xeon).", "r²SCAN single point with independent-particle optics (20 atoms, 48 k-points, 24-point k-mesh for the optics, 157 bands, k·p interpolation between the k-points): 1.8 min on 4 vCPUs (Intel Xeon).", "r²SCAN single point with independent-particle optics (20 atoms, 48 k-points, 1 k-point for the optics, 36 empty bands): 30 s on 4 vCPUs (Intel Xeon).", "Together these used 15 vCPU-minutes."]}}